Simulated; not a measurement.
{"material": "amorphous Sc₀.₆Tb₀.₄O₁.₅ on Si", "family": "amorphous insulators on silicon, germanium and other cubic channels", "design": {"channel": "Si", "host": "Sc", "guest": "Tb", "share": 0.4, "nitrogen": 0}, "what": "one cell of amorphous Sc₀.₆Tb₀.₄O₁.₅", "formula": "Sc24Tb16O60", "method": "Quenched from the melt with the learned potential PET-MAD, which also gave the vibrations, and relaxed with its cell in r²SCAN (our DFT code). The gap with vibrations is from one snapshot, so its difference from the gap at rest is noisy. A gap is at Γ. It passes over one filled level for every 20 anions, and up to as many empty ones that are spread over fewer than ten atoms. The optical permittivity is from r²SCAN in VASP.", "check_against_measurements": {"summary": "This method failed its check, against internal photoemission from one group on 12 channels and photoemission from seven groups on silicon. Between channels, a change in the insulator's conduction edge over the channel's valence edge was 0.68 eV off (root mean square), where 0.5 was allowed and predicting no change gives 0.70. A change of insulator was 0.69 eV off for electrons, against 0.64, and 0.87 for holes, against 0.92. Without silica, both were about twice as far off as predicting no change. Against internal photoemission, the conduction edges of insulators other than silica lay 0.5 eV too low on silicon, on average, and 0.5 eV too high on germanium. Barriers for holes were 0.7 eV too high on average, and Al₂O₃'s and HfO₂'s on silicon 0.9 to 2.3 eV too high. Nine of the alloy channels weren't compared, SiGe among them. The channel's gap, which the barrier for electrons subtracts, is unchecked, as are the density, the permittivity and the bonds.", "properties": {}}, "known_limit": "Where our DFT code holds a lanthanide's 4f shell in the core, it uses pslibrary's PAW files with an added f projector. That projector was set by agreement with VASP, so a repeat in VASP isn't wholly independent.", "caveats": ["The learned potential treated Tb as Y. DFT has Tb with its 4f shell in the core, so the edges leave out any 4f levels.", "By our own rule, a cell is partly crystallised if its cations' strongest Bragg peak is over half a perfect crystal's. Glassy ones have 0.15 to 0.4 of it, and some lie between.", "The hybrid's gaps of these glasses can miss those of real films by about 2 eV either way. Silica's is 9.9 eV against a measured 8.9 (Afanas'ev and Stesmans, 2000)."], "quench_ps": 14.1, "partly_crystallised": false, "density_g_cm3": 5.404, "optical_permittivity_zz": 3.9, "gap_ev": {"r2scan": 3.59, "hse06": 4.637, "dielectric_dependent_pbe0": 5.438, "dielectric_dependent_pbe0_with_vibrations": 5.157}, "cations": {"Sc": {"anions_around": 5.583, "median_bond_angstrom": 2.101}, "Tb": {"anions_around": 6.5, "median_bond_angstrom": 2.305}}, "largest_force_left_ev_angstrom": 0.022, "structure_from_learned_potential": {"lattice_angstrom": [[11.179, 0.0, 0.0], [0.0, 11.179, 0.0], [0.0, 0.0, 11.179]], "sites_fractional": [["O", 0.0935, 0.8223, 0.9493], ["Tb", 0.4994, 0.846, 0.9242], ["O", 0.9914, 0.0616, 0.2975], ["O", 0.8551, 0.4189, 0.9859], ["Sc", 0.8311, 0.317, 0.4433], ["Tb", 0.248, 0.5297, 0.9479], ["O", 0.207, 0.333, 0.6002], ["Sc", 0.482, 0.558, 0.1112], ["O", 0.8398, 0.707, 0.5098], ["O", 0.9963, 0.2411, 0.4514], ["Sc", 0.8148, 0.3558, 0.807], ["O", 0.067, 0.5877, 0.0163], ["Tb", 0.7057, 0.7978, 0.1085], ["O", 0.3998, 0.452, 0.4695], ["O", 0.9634, 0.0538, 0.0046], ["Sc", 0.0901, 0.2274, 0.27], ["Sc", 0.4895, 0.6132, 0.4708], ["Sc", 0.1582, 0.1709, 0.5421], ["O", 0.1705, 0.3855, 0.2226], ["Sc", 0.5099, 0.3276, 0.8641], ["O", 0.671, 0.5189, 0.1121], ["O", 0.8928, 0.8237, 0.7512], ["Tb", 0.0106, 0.7419, 0.1254], ["Sc", 0.9111, 0.0735, 0.4607], ["O", 0.4335, 0.4315, 0.2303], ["O", 0.3045, 0.9098, 0.3909], ["O", 0.7281, 0.157, 0.0918], ["O", 0.0162, 0.7975, 0.3761], ["O", 0.1707, 0.8387, 0.6878], ["Tb", 0.0007, 0.8266, 0.5921], ["Tb", 0.7817, 0.0745, 0.8881], ["O", 0.6448, 0.9594, 0.0002], ["Sc", 0.1305, 0.9461, 0.346], ["O", 0.611, 0.6714, 0.6063], ["O", 0.4692, 0.2147, 0.728], ["O", 0.4871, 0.9705, 0.2198], ["O", 0.6237, 0.4688, 0.8396], ["O", 0.944, 0.5777, 0.2298], ["O", 0.6865, 0.0124, 0.727], ["Tb", 0.4088, 0.0859, 0.3657], ["Sc", 0.2404, 0.7951, 0.8473], ["Sc", 0.2888, 0.5234, 0.2967], ["Sc", 0.0218, 0.4438, 0.1059], ["O", 0.6395, 0.7252, 0.8498], ["O", 0.8722, 0.4872, 0.4324], ["O", 0.1745, 0.1452, 0.1217], ["Tb", 0.6464, 0.1786, 0.6312], ["O", 0.474, 0.2078, 0.2276], ["Sc", 0.739, 0.5738, 0.9359], ["Tb", 0.3262, 0.2859, 0.1076], ["O", 0.9381, 0.2753, 0.1673], ["O", 0.7553, 0.1574, 0.4655], ["O", 0.6311, 0.5049, 0.4262], ["O", 0.3909, 0.4396, 0.7392], ["O", 0.8485, 0.8973, 0.1979], ["O", 0.19, 0.0946, 0.8718], ["O", 0.7221, 0.3499, 0.2883], ["Sc", 0.8275, 0.819, 0.3715], ["Sc", 0.3827, 0.3192, 0.6008], ["O", 0.1462, 0.3573, 0.981], ["O", 0.8439, 0.544, 0.7808], ["O", 0.7671, 0.3454, 0.621], ["Sc", 0.7548, 0.5434, 0.29], ["O", 0.3811, 0.6832, 0.8884], ["O", 0.172, 0.5687, 0.4186], ["Tb", 0.7676, 0.5475, 0.5906], ["O", 0.504, 0.2249, 0.4823], ["Sc", 0.8825, 0.0724, 0.1558], ["Tb", 0.3617, 0.8118, 0.2005], ["O", 0.6817, 0.2374, 0.8413], ["Tb", 0.4974, 0.6048, 0.7564], ["O", 0.3689, 0.6785, 0.6017], ["O", 0.4132, 0.6672, 0.3255], ["O", 0.4427, 0.1725, 0.9723], ["Tb", 0.7216, 0.8296, 0.6742], ["O", 0.8217, 0.9286, 0.5125], ["O", 0.2223, 0.1494, 0.3734], ["Sc", 0.0641, 0.2027, 0.9355], ["O", 0.1589, 0.8744, 0.1843], ["Tb", 0.2134, 0.5444, 0.6126], ["O", 0.0349, 0.6273, 0.6022], ["O", 0.8475, 0.7077, 0.0053], ["O", 0.1723, 0.6213, 0.7979], ["O", 0.3988, 0.916, 0.7669], ["O", 0.4178, 0.4268, 0.9934], ["Sc", 0.3509, 0.0889, 0.7944], ["Sc", 0.1646, 0.9793, 0.0301], ["Tb", 0.9858, 0.6718, 0.8392], ["Sc", 0.0038, 0.6096, 0.4199], ["O", 0.3228, 0.9017, 0.0009], ["Sc", 0.7655, 0.331, 0.1157], ["O", 0.5186, 0.7381, 0.0932], ["O", 0.3071, 0.0876, 0.6092], ["O", 0.7095, 0.7159, 0.2877], ["O", 0.0698, 0.0056, 0.5227], ["Tb", 0.3209, 0.8759, 0.588], ["Sc", 0.5378, 0.3559, 0.3546], ["O", 0.2983, 0.6101, 0.1302], ["Sc", 0.5498, 0.091, 0.102], ["O", 0.9243, 0.2157, 0.823]]}, "structure_after_r2scan": {"lattice_angstrom": [[11.157, -0.063, 0.082], [-0.063, 11.365, 0.005], [0.082, 0.005, 11.104]], "sites_fractional": [["O", 0.097, 0.8196, 0.9474], ["Tb", 0.5031, 0.8501, 0.922], ["O", 0.9845, 0.0602, 0.2943], ["O", 0.8411, 0.4207, 0.9916], ["Sc", 0.8339, 0.3205, 0.4449], ["Tb", 0.2499, 0.5279, 0.9458], ["O", 0.2058, 0.3278, 0.5992], ["Sc", 0.477, 0.5694, 0.1172], ["O", 0.8405, 0.7108, 0.5202], ["O", 0.9956, 0.2405, 0.4468], ["Sc", 0.8155, 0.3548, 0.8106], ["O", 0.0653, 0.5841, 0.0114], ["Tb", 0.7029, 0.7788, 0.1085], ["O", 0.3951, 0.4556, 0.471], ["O", 0.9689, 0.045, 0.0037], ["Sc", 0.0893, 0.2242, 0.2632], ["Sc", 0.4922, 0.6113, 0.4662], ["Sc", 0.1554, 0.1707, 0.5366], ["O", 0.1693, 0.3843, 0.2254], ["Sc", 0.5119, 0.3267, 0.8685], ["O", 0.6648, 0.5591, 0.1117], ["O", 0.8909, 0.8279, 0.7534], ["Tb", 0.011, 0.7399, 0.1215], ["Sc", 0.9047, 0.0764, 0.4583], ["O", 0.4337, 0.4319, 0.231], ["O", 0.2969, 0.908, 0.3896], ["O", 0.734, 0.1445, 0.0978], ["O", 0.0176, 0.7985, 0.3801], ["O", 0.1739, 0.8419, 0.6871], ["Tb", 0.0025, 0.8333, 0.5938], ["Tb", 0.7833, 0.0722, 0.8874], ["O", 0.6499, 0.9545, 0.0067], ["Sc", 0.1263, 0.948, 0.3445], ["O", 0.6086, 0.6725, 0.6043], ["O", 0.4633, 0.2177, 0.7314], ["O", 0.4788, 0.9742, 0.2254], ["O", 0.6278, 0.4654, 0.8284], ["O", 0.9416, 0.5787, 0.2309], ["O", 0.6869, 0.0137, 0.7247], ["Tb", 0.4055, 0.0876, 0.3754], ["Sc", 0.2446, 0.7935, 0.8464], ["Sc", 0.2856, 0.5199, 0.2978], ["Sc", 0.025, 0.4452, 0.1076], ["O", 0.6407, 0.7209, 0.853], ["O", 0.8705, 0.4911, 0.4362], ["O", 0.173, 0.148, 0.1141], ["Tb", 0.6445, 0.1823, 0.6345], ["O", 0.4786, 0.209, 0.2356], ["Sc", 0.7399, 0.5713, 0.9346], ["Tb", 0.3355, 0.2884, 0.1119], ["O", 0.9468, 0.274, 0.1564], ["O", 0.7524, 0.1644, 0.4629], ["O", 0.6307, 0.5, 0.4288], ["O", 0.3833, 0.4422, 0.7425], ["O", 0.854, 0.8783, 0.1942], ["O", 0.1924, 0.0978, 0.867], ["O", 0.7247, 0.3564, 0.2815], ["Sc", 0.8283, 0.8153, 0.374], ["Sc", 0.3812, 0.3251, 0.6038], ["O", 0.1464, 0.3592, 0.982], ["O", 0.8505, 0.5388, 0.7812], ["O", 0.7724, 0.3432, 0.6231], ["Sc", 0.7552, 0.5441, 0.2866], ["O", 0.3836, 0.6861, 0.891], ["O", 0.1691, 0.5693, 0.4193], ["Tb", 0.7637, 0.5467, 0.596], ["O", 0.5029, 0.2327, 0.487], ["Sc", 0.8801, 0.0477, 0.1526], ["Tb", 0.355, 0.8153, 0.2025], ["O", 0.6811, 0.2351, 0.8433], ["Tb", 0.4971, 0.603, 0.7583], ["O", 0.3697, 0.6742, 0.5991], ["O", 0.4165, 0.6633, 0.3182], ["O", 0.4549, 0.1819, 0.9852], ["Tb", 0.7218, 0.8295, 0.6715], ["O", 0.815, 0.931, 0.5071], ["O", 0.2187, 0.1446, 0.3665], ["Sc", 0.0692, 0.2026, 0.9461], ["O", 0.1544, 0.8808, 0.1814], ["Tb", 0.2148, 0.5423, 0.6127], ["O", 0.0378, 0.6349, 0.6065], ["O", 0.8522, 0.7026, 0.9985], ["O", 0.1787, 0.6242, 0.7959], ["O", 0.4046, 0.9165, 0.7583], ["O", 0.4238, 0.4326, 0.9951], ["Sc", 0.3459, 0.0845, 0.7764], ["Sc", 0.1638, 0.9794, 0.0238], ["Tb", 0.9885, 0.6723, 0.8333], ["Sc", 0.0023, 0.614, 0.4255], ["O", 0.323, 0.9051, 0.9954], ["Sc", 0.7785, 0.3118, 0.1177], ["O", 0.5084, 0.748, 0.0944], ["O", 0.3095, 0.0833, 0.5948], ["O", 0.7064, 0.713, 0.2997], ["O", 0.0615, 0.0127, 0.5228], ["Tb", 0.3269, 0.8651, 0.5824], ["Sc", 0.5381, 0.355, 0.3537], ["O", 0.2903, 0.6088, 0.1323], ["Sc", 0.5516, 0.0889, 0.1087], ["O", 0.9241, 0.2194, 0.8385]]}, "run_times": ["r²SCAN and HSE06 on the channel's crystal in our DFT code (8 atoms): 26 s on 16 vCPUs (Intel Xeon).", "melt, quench and vibrations of the glass with PET-MAD, 6 runs (100 atoms): 1,749 to 2,711 s each on 4 vCPUs (AMD EPYC).", "r²SCAN relaxation of the glass in our DFT code, 6 runs (100 atoms): 180 to 730 s each on 16 vCPUs (AMD EPYC, Intel Xeon).", "levels of the glass in our DFT code, once with HSE06 and twice with dielectric-dependent PBE0, 6 runs (100 atoms): 211 to 545 s each on 16 vCPUs (AMD EPYC, Intel Xeon).", "melt and quench of the insulator on the channel with PET-MAD, 10 runs (219 atoms): 532 to 1,207 s each on 16 vCPUs (AMD EPYC, Intel Xeon).", "r²SCAN relaxation of the stack in our DFT code, 10 runs (219 atoms): 108 to 505 s each on 16 vCPUs (AMD EPYC, Intel Xeon)."]}